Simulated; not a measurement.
{"material": "amorphous Sr₀.₆Nd₀.₄O₁.₂ on 4H-SiC", "family": "amorphous insulators on GaN and silicon carbide", "design": {"channel": "4H-SiC", "host": "Sr", "guest": "Nd", "share": 0.4, "nitrogen": 0}, "what": "one cell of amorphous Sr₀.₆Nd₀.₄O₁.₂", "formula": "Nd18Sr27O54", "method": "Quenched from the melt with the learned potential PET-MAD, which also gave the vibrations, and relaxed with its cell in r²SCAN (our DFT code). The gap with vibrations is from one snapshot, so its difference from the gap at rest is noisy. A gap is at Γ. It passes over one filled level for every 20 anions, and up to as many empty ones that are spread over fewer than ten atoms. The optical permittivity is from r²SCAN in VASP.", "check_against_measurements": {"summary": "Barriers for holes were compared with 18 photoemission values from three groups, mostly of simple oxides on GaN. A change of insulator within one group's values was 0.63 eV off, against 1.03 eV for predicting no change, but among the metal oxides alone it was hardly better than predicting no change. Barriers for electrons failed the same check (1.6 eV off, no better than no change), and oxynitrides, the interface's own dipole and the other properties are unchecked.", "properties": {"barrier for holes": {"bar": "missed, with an error in a change of 0.63 eV, where 0.5 was allowed and predicting no change gives 1.03", "least_change_taken_as_resolved": "0.65 eV"}}, "failed": {"barrier for electrons": "an error in a change of 1.63 eV, against a bar of 0.50 and 1.60 for predicting no change"}}, "known_limit": "Against 12 measured cases on GaN and SiC, ten of this method's conduction edges were within about 0.8 eV, as often high as low. MgO's was about 3 eV too low, and that of an oxide of Al and Ti 1.5 eV too high. So a change in the barrier for electrons between insulators was no better than predicting none. Where our DFT code holds a lanthanide's 4f shell in the core, it uses pslibrary's PAW files with an added f projector. That projector was set by agreement with VASP, so a repeat in VASP isn't wholly independent.", "caveats": ["The learned potential treated Nd as La. DFT has Nd with its 4f shell in the core, so the edges leave out any 4f levels.", "By our own rule, a cell is partly crystallised if its cations' strongest Bragg peak is over half a perfect crystal's. Glassy ones have 0.15 to 0.4 of it, and some lie between.", "The hybrid's gaps of these glasses can miss those of real films by about 2 eV either way. Silica's is 9.9 eV against a measured 8.9 (Afanas'ev and Stesmans, 2000), and MgO's barriers on GaN are 2.3 eV for holes and 0.1 for electrons, against a measured 1.2 and 2.8 (Supardan and colleagues, 2019)."], "quench_ps": 13.8, "partly_crystallised": false, "density_g_cm3": 4.977, "optical_permittivity_zz": 3.503, "gap_ev": {"r2scan": 2.668, "hse06": 3.605, "dielectric_dependent_pbe0": 4.617, "dielectric_dependent_pbe0_with_vibrations": 4.198}, "cations": {"Nd": {"anions_around": 5.611, "median_bond_angstrom": 2.38}, "Sr": {"anions_around": 5.148, "median_bond_angstrom": 2.514}}, "largest_force_left_ev_angstrom": 0.029, "structure_from_learned_potential": {"lattice_angstrom": [[12.541, 0.0, 0.0], [0.0, 12.541, 0.0], [0.0, 0.0, 12.541]], "sites_fractional": [["O", 0.4187, 0.4655, 0.5058], ["Sr", 0.621, 0.5928, 0.1357], ["O", 0.5155, 0.0656, 0.568], ["O", 0.9119, 0.0199, 0.5557], ["Sr", 0.8647, 0.5843, 0.3661], ["Sr", 0.1489, 0.0979, 0.8102], ["O", 0.8934, 0.6238, 0.1036], ["Sr", 0.2294, 0.3802, 0.6447], ["O", 0.0377, 0.9585, 0.3131], ["O", 0.1498, 0.189, 0.2104], ["Nd", 0.5484, 0.3413, 0.5925], ["O", 0.6881, 0.435, 0.4779], ["Sr", 0.698, 0.3517, 0.8381], ["O", 0.527, 0.8951, 0.4057], ["O", 0.6848, 0.707, 0.9961], ["Nd", 0.3424, 0.5193, 0.1478], ["Nd", 0.028, 0.8106, 0.9151], ["Nd", 0.1199, 0.8151, 0.2232], ["O", 0.0225, 0.6123, 0.8679], ["Nd", 0.9992, 0.357, 0.829], ["O", 0.5773, 0.6836, 0.5107], ["O", 0.9995, 0.1977, 0.7492], ["Sr", 0.8191, 0.8025, 0.1281], ["Nd", 0.084, 0.3068, 0.3318], ["O", 0.5626, 0.4737, 0.7185], ["O", 0.9384, 0.2258, 0.4201], ["Sr", 0.1495, 0.6319, 0.4473], ["O", 0.7047, 0.153, 0.4345], ["O", 0.215, 0.7854, 0.8877], ["Sr", 0.3891, 0.8018, 0.3179], ["Sr", 0.8725, 0.0406, 0.3711], ["O", 0.1906, 0.028, 0.6204], ["Nd", 0.7301, 0.0777, 0.609], ["O", 0.1957, 0.6509, 0.1011], ["O", 0.0651, 0.1226, 0.9769], ["O", 0.1978, 0.456, 0.279], ["Sr", 0.5215, 0.297, 0.0971], ["O", 0.5865, 0.7136, 0.7401], ["O", 0.1986, 0.3144, 0.8414], ["Sr", 0.2117, 0.845, 0.7053], ["Sr", 0.3399, 0.7722, 0.0389], ["Nd", 0.7895, 0.3047, 0.3694], ["Nd", 0.8352, 0.5967, 0.9331], ["O", 0.5272, 0.1155, 0.1777], ["O", 0.8596, 0.7555, 0.815], ["O", 0.3983, 0.2664, 0.6853], ["Sr", 0.11, 0.9128, 0.4825], ["O", 0.2162, 0.7871, 0.3851], ["Nd", 0.7018, 0.5955, 0.6333], ["Sr", 0.5633, 0.5907, 0.8868], ["O", 0.9202, 0.4153, 0.2787], ["O", 0.8464, 0.6627, 0.5466], ["O", 0.373, 0.7851, 0.6261], ["Sr", 0.8515, 0.3501, 0.0866], ["O", 0.6953, 0.4636, 0.0047], ["O", 0.5258, 0.2722, 0.9066], ["O", 0.852, 0.2736, 0.9146], ["Sr", 0.0371, 0.1632, 0.5735], ["Nd", 0.6859, 0.8034, 0.3983], ["O", 0.8195, 0.1845, 0.1998], ["O", 0.2926, 0.8987, 0.1768], ["O", 0.0254, 0.4107, 0.0251], ["Nd", 0.5377, 0.8721, 0.6148], ["O", 0.0258, 0.9402, 0.7953], ["O", 0.8179, 0.5074, 0.7633], ["Sr", 0.3287, 0.134, 0.5505], ["O", 0.7207, 0.8939, 0.5523], ["Nd", 0.3786, 0.3743, 0.8637], ["Sr", 0.3193, 0.0882, 0.2032], ["O", 0.4877, 0.429, 0.2368], ["Sr", 0.2099, 0.592, 0.8946], ["O", 0.7793, 0.9695, 0.0015], ["O", 0.4447, 0.6672, 0.1966], ["Sr", 0.1625, 0.2786, 0.037], ["Sr", 0.6977, 0.8473, 0.8654], ["O", 0.0543, 0.4498, 0.6628], ["Nd", 0.5462, 0.0744, 0.3769], ["O", 0.3969, 0.5669, 0.9711], ["Sr", 0.9003, 0.0899, 0.882], ["O", 0.6591, 0.2307, 0.6892], ["O", 0.7075, 0.6553, 0.2906], ["O", 0.3112, 0.5253, 0.7429], ["O", 0.6367, 0.9843, 0.7468], ["O", 0.029, 0.6627, 0.3091], ["Sr", 0.5562, 0.5428, 0.3787], ["Nd", 0.978, 0.6066, 0.6865], ["Sr", 0.3463, 0.3502, 0.3649], ["Nd", 0.0482, 0.5458, 0.1578], ["O", 0.3433, 0.3472, 0.0502], ["Nd", 0.701, 0.0614, 0.1321], ["Sr", 0.0107, 0.0621, 0.1438], ["O", 0.3871, 0.1602, 0.3694], ["O", 0.1915, 0.2766, 0.4816], ["O", 0.0771, 0.7491, 0.5992], ["Sr", 0.8999, 0.8515, 0.645], ["Nd", 0.4285, 0.6129, 0.6387], ["O", 0.9999, 0.8701, 0.0875], ["Sr", 0.5178, 0.1319, 0.7763], ["O", 0.7413, 0.935, 0.2616]]}, "structure_after_r2scan": {"lattice_angstrom": [[12.271, 0.058, 0.114], [0.058, 12.432, 0.071], [0.114, 0.071, 12.743]], "sites_fractional": [["O", 0.4182, 0.4741, 0.5058], ["Sr", 0.6209, 0.5943, 0.121], ["O", 0.5117, 0.0703, 0.5513], ["O", 0.8872, 0.04, 0.585], ["Sr", 0.8378, 0.5445, 0.3737], ["Sr", 0.1596, 0.1098, 0.8133], ["O", 0.8687, 0.5847, 0.0986], ["Sr", 0.2513, 0.3987, 0.6516], ["O", 0.0608, 0.9406, 0.3383], ["O", 0.151, 0.1766, 0.2134], ["Nd", 0.5665, 0.3719, 0.5885], ["O", 0.6857, 0.4066, 0.4326], ["Sr", 0.7156, 0.3608, 0.8291], ["O", 0.5169, 0.8998, 0.395], ["O", 0.6557, 0.7134, 0.9779], ["Nd", 0.3385, 0.5023, 0.1466], ["Nd", 0.0646, 0.8466, 0.9463], ["Nd", 0.1277, 0.7955, 0.2374], ["O", 0.0081, 0.6851, 0.8834], ["Nd", 0.0125, 0.3687, 0.8396], ["O", 0.5673, 0.6867, 0.4943], ["O", 0.0161, 0.2121, 0.7503], ["Sr", 0.8512, 0.7595, 0.1763], ["Nd", 0.0846, 0.2935, 0.3312], ["O", 0.6057, 0.5114, 0.6892], ["O", 0.9434, 0.1868, 0.3903], ["Sr", 0.0737, 0.6371, 0.4651], ["O", 0.7084, 0.1239, 0.4174], ["O", 0.2386, 0.7984, 0.9005], ["Sr", 0.3884, 0.77, 0.3382], ["Sr", 0.8826, 0.0024, 0.4011], ["O", 0.1981, 0.036, 0.6293], ["Nd", 0.7073, 0.0855, 0.5983], ["O", 0.1885, 0.648, 0.1096], ["O", 0.0761, 0.0897, 0.9904], ["O", 0.1889, 0.4358, 0.2539], ["Sr", 0.5342, 0.2825, 0.0996], ["O", 0.5494, 0.7385, 0.7217], ["O", 0.2161, 0.3016, 0.8516], ["Sr", 0.2109, 0.8522, 0.7183], ["Sr", 0.3522, 0.7579, 0.0565], ["Nd", 0.7866, 0.2736, 0.3419], ["Nd", 0.8196, 0.6156, 0.9286], ["O", 0.5225, 0.0903, 0.1732], ["O", 0.8038, 0.7332, 0.7659], ["O", 0.4136, 0.2834, 0.6739], ["Sr", 0.175, 0.8977, 0.4858], ["O", 0.2084, 0.7381, 0.3899], ["Nd", 0.7085, 0.6622, 0.6281], ["Sr", 0.5397, 0.5994, 0.8615], ["O", 0.9298, 0.3974, 0.2737], ["O", 0.8783, 0.6158, 0.5471], ["O", 0.3524, 0.8036, 0.5894], ["Sr", 0.8415, 0.3747, 0.0766], ["O", 0.6892, 0.4788, 0.979], ["O", 0.5347, 0.2816, 0.9042], ["O", 0.8636, 0.281, 0.9209], ["Sr", 0.0346, 0.1622, 0.5766], ["Nd", 0.6732, 0.807, 0.382], ["O", 0.7479, 0.2202, 0.174], ["O", 0.2958, 0.8777, 0.1981], ["O", 0.0462, 0.4198, 0.0165], ["Nd", 0.5246, 0.8832, 0.5965], ["O", 0.0291, 0.9453, 0.8032], ["O", 0.869, 0.4944, 0.7986], ["Sr", 0.3314, 0.1524, 0.5524], ["O", 0.7226, 0.8558, 0.5449], ["Nd", 0.3802, 0.379, 0.8822], ["Sr", 0.3185, 0.0716, 0.2075], ["O", 0.4812, 0.4143, 0.2347], ["Sr", 0.2016, 0.5973, 0.8919], ["O", 0.7577, 0.9958, 0.976], ["O", 0.4453, 0.6493, 0.2046], ["Sr", 0.1653, 0.2672, 0.0442], ["Sr", 0.6766, 0.8621, 0.8583], ["O", 0.1068, 0.5027, 0.7307], ["Nd", 0.5382, 0.0768, 0.3665], ["O", 0.3874, 0.5585, 0.9791], ["Sr", 0.9039, 0.0995, 0.8838], ["O", 0.6663, 0.2423, 0.6786], ["O", 0.7052, 0.6543, 0.287], ["O", 0.3554, 0.5348, 0.7583], ["O", 0.6154, 0.9867, 0.7282], ["O", 0.9888, 0.6629, 0.294], ["Sr", 0.5512, 0.5371, 0.3629], ["Nd", 0.9748, 0.623, 0.7111], ["Sr", 0.3417, 0.3539, 0.3683], ["Nd", 0.0446, 0.5337, 0.1608], ["O", 0.3471, 0.3354, 0.0563], ["Nd", 0.6997, 0.046, 0.1328], ["Sr", 0.0162, 0.049, 0.1677], ["O", 0.3754, 0.162, 0.3668], ["O", 0.1815, 0.2953, 0.4903], ["O", 0.072, 0.7705, 0.6081], ["Sr", 0.9129, 0.8752, 0.6686], ["Nd", 0.4269, 0.6308, 0.6195], ["O", 0.0023, 0.8636, 0.1148], ["Sr", 0.5184, 0.1524, 0.7714], ["O", 0.7622, 0.9254, 0.259]]}, "run_times": ["r²SCAN and HSE06 on the channel's crystal in our DFT code (8 atoms): 8 s on 16 vCPUs (Intel Xeon).", "melt, quench and vibrations of the glass with PET-MAD, 6 runs (99 atoms): 884 to 2,202 s each on 4 vCPUs (AMD EPYC, Intel Xeon).", "r²SCAN relaxation of the glass in our DFT code, 6 runs (99 atoms): 214 to 809 s each on 16 vCPUs (Intel Xeon).", "levels of the glass in our DFT code, once with HSE06 and twice with dielectric-dependent PBE0, 6 runs (99 atoms): 488 to 897 s each on 16 vCPUs (Intel Xeon).", "melt and quench of the insulator on the channel with PET-MAD, 10 runs (268 atoms): 510 to 2,412 s each on 16 vCPUs (AMD EPYC, Intel Xeon).", "r²SCAN relaxation of the stack in our DFT code, 10 runs (364 atoms): 278 to 794 s each on 16 vCPUs (Intel Xeon)."]}